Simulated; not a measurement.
{"formula": "C6H8K2O8", "space_group": "P2_1/c", "property": "band gap under pressure", "method": {"name": "r²SCAN+rVV10, from cells of slightly less and more volume with the shape and atoms relaxed, at 0 K", "program": "dft", "known_error": "In our tests of r²SCAN on nine mostly stiff crystals without moments, the gap's dE/d ln V was on average 1.0 eV from the measured one and its dE/dP 7 meV per GPa, though a soft crystal's error per GPa can be many times that."}, "notes": ["The remaining notes are on the crystal's structure and ground state.", "The gap in r²SCAN+rVV10 is typically 20 to 30% too narrow, by our tests."], "caution": "Some of these results are doubtful; see the notes after them.", "values": {"gap_slope_with_pressure_meV_per_GPa": 1.5, "gap_slope_with_log_volume_eV": -0.04, "least_direct_gap_slope_with_log_volume_eV": 0.1, "hydrostatic_bulk_modulus_GPa": 28.0}, "structure": {"cell": {"a": 4.898, "b": 7.067, "c": 13.028, "beta": 95.1}, "sites": [["K", "4e", 0.0421, 0.1991, 0.1828], ["H", "4e", 0.0856, 0.1928, 0.9294], ["H", "4e", 0.2553, 0.5301, 0.0622], ["H", "4e", 0.3678, 0.6804, 0.4767], ["H", "4e", 0.4529, 0.5245, 0.8054], ["C", "4e", 0.4369, 0.6411, 0.6374], ["C", "4e", 0.4709, 0.5525, 0.0487], ["C", "4e", 0.4856, 0.2333, 0.9619], ["O", "4e", 0.1944, 0.6666, 0.659], ["O", "4e", 0.2225, 0.1873, 0.9896], ["O", "4e", 0.3519, 0.52, 0.8679], ["O", "4e", 0.3861, 0.0497, 0.8061]], "relaxed_in": "r²SCAN+rVV10", "starting_structure": "a measured one from the Crystallography Open Database"}, "ground_state": {"method": "r²SCAN+rVV10", "program": "dft", "energy_above_hull_meV_per_atom": 140, "band_gap_eV": 5.35, "magnetic_order": "none"}, "notes_on_the_results": {"notes": ["With 2% less and more volume (steps of 0.02 in ln V), and the shape and atoms relaxed, the pressure changes by +0.60 and −0.52 GPa, which is a bulk modulus of 28.0 GPa. Each 1% of volume changes a by 0.49%, b by 0.41% and c by 0.09%, and the angles too.", "The r²SCAN+rVV10 gap changes by −2 meV when squeezed and by −3 meV when stretched, so dE/d ln V is −0.04 eV and dE/dP is 1.5 meV per GPa. The two sides differ, so that slope is rough.", "The least direct gap changes by −5 meV when squeezed and by −1 meV when stretched, so its dE/d ln V is 0.10 eV and its dE/dP is −3.6 meV per GPa. The two sides differ, so that slope is rough.", "A slope of under 1 eV in the volume is within the method's error, so even its sign is unsure."]}, "run_times": {"this_property": ["r²SCAN+rVV10 relaxation in a fixed cell, 7 runs (48 atoms, 96 k-points): from 27 s (4 steps) to 66 s (9 steps) on 16 vCPUs (AMD EPYC), summing to 5.3 min.", "r²SCAN+rVV10 single point with band energies, 3 runs (48 atoms, 24 k-points, bands at 29 k-points): 10 to 12 s each on 16 vCPUs (AMD EPYC), summing to 33 s.", "Together these used 94 vCPU-minutes."]}}